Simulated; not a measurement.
{"formula": "RbVO2(HPO4)", "space_group": "Pbca", "property": "band gap", "method": {"name": "HSE06, without phonons or spin–orbit coupling, but for the values that name the coupling", "program": "dft", "known_error": "In our tests on 25 oxides of early transition metals to which it gave 2 to 4 eV, HSE06 missed the measured gap, mostly an edge of absorption, by 0.4 eV on average, and was usually too wide."}, "values": {"band_gap_eV": 3.85, "gap_type": "direct", "valence_top_at": "Γ", "conduction_bottom_at": "Γ", "least_direct_gap_eV": 3.85, "band_gap_with_spin_orbit_eV": 3.85}, "structure": {"cell": {"a": 6.739, "b": 9.41, "c": 17.537}, "sites": [["Rb", "8c", 0.2332, 0.1885, 0.1039], ["V", "8c", 0.0195, 0.5441, 0.7575], ["H", "8c", 0.2237, 0.1056, 0.4509], ["P", "8c", 0.2039, 0.1069, 0.9023], ["O", "8c", 0.0263, 0.1233, 0.2697], ["O", "8c", 0.0331, 0.0528, 0.8512], ["O", "8c", 0.1022, 0.6167, 0.8549], ["O", "8c", 0.1521, 0.2434, 0.9415], ["O", "8c", 0.2229, 0.0981, 0.7253], ["O", "8c", 0.2361, -0.006, 0.9669]], "relaxed_in": "r²SCAN", "starting_structure": "a calculated one from the Materials Project"}, "ground_state": {"method": "r²SCAN", "program": "dft", "energy_above_hull_meV_per_atom": 0, "band_gap_eV": 2.59, "magnetic_order": "none"}, "notes_on_the_results": {"notes": ["Spin–orbit coupling doesn't change the gap in r²SCAN on this structure, and so is taken not to change HSE06's."]}, "run_times": {"this_property": ["HSE06 single point with band energies (80 atoms, 6 k-points, bands at 6 k-points): 59 s on 32 vCPUs (Intel Xeon).", "r²SCAN+SOC single point with band energies (80 atoms, 8 k-points, with a search for the band edges over many further k-points): 1.7 min on 16 vCPUs (Intel Xeon).", "Together these used 59 vCPU-minutes.", "Of these, the runs added for a study of the band edges with spin–orbit coupling (methods run: r²SCAN+SOC) used 27 vCPU-minutes.", "A calculation may also rest on runs that weren't added for it."]}}